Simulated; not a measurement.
{"formula": "RbMnAlTe3", "space_group": "Cmcm", "property": "electric field gradients and quadrupole couplings", "method": {"name": "r²SCAN+rVV10", "program": "dft", "known_error": "In our tests on 74 crystals, none a known magnet or with a U, 83 quadrupole couplings lay typically 10% from the measured ones, but small ones can be far off, and in four salts with nearly degenerate d orbitals Fe's Mössbauer splittings were mostly 1.6 to 3 times too large."}, "notes": ["The gradients are for atoms at rest. Vzz is the tensor's principal value of largest size. A coupling is the size of eQVzz/h, for the isotope's tabulated quadrupole moment Q (Stone, IAEA, INDC(NDS)-0833, 2021). A site's number counts its element's sites in the structure's order.", "Spin–orbit coupling is left out, which can move the gradients at and beside Te. In our tests it moved some heavy elements' by next to nothing, and Bi's in Bi₂Se₃ by over half.", "The gradients are those of the magnetic state, whose order, uneven filling of the orbitals or slight distortion can give a site a gradient or an asymmetry that the structure's symmetry forbids. Where it makes a site's atoms differ, the largest is given. An NQR line leaves out the hyperfine field of that order, which would split it.", "The remaining notes are on the crystal's structure and ground state.", "Without a U, the gap in r²SCAN+rVV10 of a compound with moments on an open d shell can be several times too narrow.", "r²SCAN+rVV10 can choose the wrong magnetic order, or give one to a crystal that really has none."], "structure": {"cell": {"a": 4.206, "b": 16.193, "c": 11.448}, "sites": [["Rb", "4c", 0, 0.2506, 0.25], ["Mn", "4a", 0, 0, 0], ["Al", "4c", 0, 0.5378, 0.25], ["Te", "4c", 0, 0.9356, 0.25], ["Te", "8f", 0, 0.3807, 0.5565]], "relaxed_in": "r²SCAN+rVV10", "starting_structure": "a calculated one from the Open Quantum Materials Database"}, "values": {"sites": {"Rb": {"Vzz_1e21_V_per_m2": 1.21, "asymmetry": 0.17, "isotope": "87Rb", "quadrupole_coupling_size_MHz": 3.91, "highest_NQR_line_MHz": 1.97}, "Mn": {"Vzz_1e21_V_per_m2": 3.72, "asymmetry": 0.08, "isotope": "55Mn", "quadrupole_coupling_size_MHz": 29.7, "highest_NQR_line_MHz": 8.9}, "Al": {"Vzz_1e21_V_per_m2": -1.65, "asymmetry": 0.75, "Vzz_axis": "along c", "isotope": "27Al", "quadrupole_coupling_size_MHz": 5.87, "highest_NQR_line_MHz": 1.62}, "Te1": {"Vzz_1e21_V_per_m2": 16.2, "asymmetry": 0.55}, "Te2": {"Vzz_1e21_V_per_m2": 20.5, "asymmetry": 0.07}}}, "ground_state": {"method": "r²SCAN+rVV10", "program": "dft", "energy_above_hull_meV_per_atom": 43, "magnetic_order": "antiferromagnetic"}, "notes_on_the_results": {"notes": ["By Löwdin's projections, Al's p orbital along the axis of Vzz holds 0.68 electrons, and the two across it 0.62 each on average. These counts move charge from anions to cations, so they compare only between sites with like neighbours, and to about 0.03 electron. In our tests an imbalance of under 0.2 electron followed the gradient poorly."]}, "run_times": {"this_property": ["r²SCAN+rVV10 single point with electric field gradients (12 atoms, 120 k-points, spin-polarised): 42 s on 16 vCPUs (Intel Xeon).", "r²SCAN+rVV10 single point (12 atoms, 120 k-points, spin-polarised): 39 s on 16 vCPUs (Intel Xeon).", "Together these used 22 vCPU-minutes."]}}